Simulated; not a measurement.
{"formula": "Mn3Nb6O11", "space_group": "P-3m1", "property": "phonon spectrum", "method": {"name": "harmonic phonons by finite displacements in r²SCAN+U", "program": "The DFT code for the forces and phonopy 4.13 for the interpolation, with our own scripts for the force constants and sums", "known_error": "In our tests of r²SCAN on magnetic insulators, mostly with a U, the highest optical frequency at Γ, without any longitudinal shift, was typically 1% from the measured one and at worst 35% (17 crystals), and the entropy, which lacks the spins' part, up to 22% too low (4)."}, "notes": ["The force constants are from frozen waves at 4 distinct wavevectors, on a superlattice that is at least 12 Å across.", "The LO–TO splitting is from Born charges and ε∞ found by perturbation theory with PBEsol+U, on the crystal as relaxed in PBEsol+U, with a U of 3.9 eV on Mn, so the longitudinal modes and the highest frequency are less sure than the rest.", "The sums over the modes are given whether or not the crystal survives to each temperature, and leave out anharmonicity, thermal expansion and the spins' part.", "An instability between the calculated wavevectors could be missed, as could a weak one to a uniform strain.", "The Debye temperature is that of a Debye spectrum with the same mean frequency, and can lie far from the usual one, which rests on the sound waves.", "The dispersion's lines are in the reciprocal axes of the conventional cell, and run from Γ up to the wave that doubles the primitive cell. A point with * is interpolated, which is least sure for the lowest branches, and can make a real mode imaginary. At ζ = 0 the longitudinal modes have their shift for that direction.", "The remaining notes are on the crystal's structure and ground state.", "In our tests on oxides of divalent Mn or Ni, the gap in r²SCAN with a U was mostly too narrow, by up to 1.8 eV.", "r²SCAN+U can choose the wrong magnetic order, or give one to a crystal that really has none."], "caution": "The crystal's structure or ground state is in some doubt; see the notes after the results.", "structure": {"cell": {"a": 6.086, "c": 7.646}, "sites": [["Mn", "1a", 0, 0, 0], ["Mn", "2d", "1/3", "2/3", 0.0697], ["Nb", "6i", 0.1543, 0.8457, 0.6486], ["O", "2d", "1/3", "2/3", 0.8029], ["O", "3f", 0.5, 0, 0.5], ["O", "6i", 0.1566, 0.8434, 0.1841]], "relaxed_in": "r²SCAN+U (U = 1.7 eV on Mn)", "starting_structure": "a calculated one from the Materials Project"}, "values": {"has_imaginary_modes": false, "highest_frequency_cm-1": 693, "optical_frequencies_at_gamma_cm-1": [129, 129, 144, 144, 144, 173, 173, 185, 186, 186, 187, 188, 217, 217, 254, 254, 269, 280, 280, 290, 291, 291, 308, 308, 317, 332, 332, 335, 341, 341, 359, 359, 365, 365, 372, 373, 382, 400, 420, 420, 441, 441, 450, 450, 461, 462, 499, 518, 520, 546, 546, 562, 562, 577, 577, 614, 683], "frequencies_at_zone_boundary_cm-1": {"A": [50, 50, 96, 96, 130, 146, 169, 169, 179, 179, 179, 179, 181, 184, 184, 203, 224, 224, 238, 238, 278, 278, 290, 290, 315, 315, 322, 322, 323, 329, 335, 347, 347, 361, 361, 366, 366, 374, 380, 380, 421, 421, 426, 442, 442, 445, 445, 464, 480, 504, 520, 540, 540, 544, 567, 567, 578, 578, 677, 685], "M": [92, 96, 125, 136, 136, 138, 143, 163, 163, 169, 176, 177, 181, 203, 210, 238, 247, 248, 249, 263, 264, 272, 283, 284, 286, 292, 305, 315, 322, 328, 335, 348, 348, 354, 358, 359, 366, 384, 387, 394, 401, 410, 414, 423, 434, 455, 466, 473, 484, 490, 490, 496, 544, 553, 564, 573, 591, 616, 639, 693], "L": [99, 100, 108, 113, 128, 143, 152, 163, 168, 171, 180, 190, 194, 206, 210, 230, 240, 249, 253, 255, 262, 264, 282, 283, 287, 300, 306, 318, 321, 326, 340, 342, 344, 354, 357, 360, 364, 380, 386, 391, 397, 410, 419, 424, 429, 453, 465, 478, 484, 487, 492, 504, 533, 540, 562, 579, 593, 622, 642, 692]}, "dispersion_cm-1": {"(ζ, 0, 0)": {"ζ = 0": [0, 0, 0, 128, 129, 144, 144, 144, 173, 174, 185, 186, 186, 187, 188, 217, 217, 254, 257, 269, 280, 281, 290, 291, 292, 308, 308, 317, 332, 332, 335, 341, 351, 359, 359, 365, 372, 373, 382, 387, 400, 420, 420, 441, 441, 450, 461, 462, 467, 499, 518, 520, 546, 548, 562, 562, 577, 614, 649, 683], "ζ = 1/4*": [52, 58, 109, 128, 138, 141, 146, 150, 171, 171, 173, 181, 182, 187, 197, 220, 230, 256, 261, 272, 279, 280, 286, 288, 292, 294, 302, 314, 325, 330, 342, 344, 350, 351, 360, 362, 363, 380, 387, 391, 397, 416, 418, 429, 437, 453, 459, 474, 475, 495, 504, 504, 547, 550, 569, 569, 581, 615, 644, 688], "ζ = 1/2": [92, 96, 125, 136, 136, 138, 143, 163, 163, 169, 176, 177, 181, 203, 210, 238, 247, 248, 249, 263, 264, 272, 283, 284, 286, 292, 305, 315, 322, 328, 335, 348, 348, 354, 358, 359, 366, 384, 387, 394, 401, 410, 414, 423, 434, 455, 466, 473, 484, 490, 490, 496, 544, 553, 564, 573, 591, 616, 639, 693]}, "(ζ, ζ, 0)": {"ζ = 0": [0, 0, 0, 128, 129, 144, 144, 144, 173, 174, 185, 186, 186, 187, 188, 217, 217, 254, 257, 269, 280, 281, 290, 291, 292, 308, 308, 317, 332, 332, 335, 341, 351, 359, 359, 365, 372, 373, 382, 387, 400, 420, 420, 441, 441, 450, 461, 462, 467, 499, 518, 520, 546, 548, 562, 562, 577, 614, 649, 683], "ζ = 1/3*": [99, 118, 118, 128, 147, 147, 153, 153, 165, 167, 167, 170, 192, 192, 228, 234, 234, 253, 255, 255, 269, 269, 275, 284, 292, 304, 304, 314, 314, 317, 340, 342, 342, 361, 361, 370, 370, 373, 387, 393, 407, 407, 407, 432, 432, 444, 475, 478, 478, 488, 488, 528, 528, 541, 572, 576, 576, 632, 632, 689], "ζ = 1/2": [92, 96, 125, 136, 136, 138, 143, 163, 163, 169, 176, 177, 181, 203, 210, 238, 247, 248, 249, 263, 264, 272, 283, 284, 286, 292, 305, 315, 322, 328, 335, 348, 348, 354, 358, 359, 366, 384, 387, 394, 401, 410, 414, 423, 434, 455, 466, 473, 484, 490, 490, 496, 544, 553, 564, 573, 591, 616, 639, 693]}, "(0, 0, ζ)": {"ζ = 0": [0, 0, 0, 128, 128, 144, 144, 144, 173, 173, 185, 186, 186, 188, 188, 217, 217, 254, 254, 280, 280, 286, 290, 291, 291, 308, 308, 319, 332, 332, 336, 341, 341, 359, 359, 365, 365, 372, 373, 382, 420, 420, 433, 441, 441, 450, 450, 461, 482, 499, 520, 542, 546, 546, 562, 562, 577, 577, 670, 683], "ζ = 1/4*": [32, 32, 79, 110, 110, 145, 160, 160, 175, 175, 184, 184, 184, 186, 189, 219, 219, 238, 248, 248, 279, 279, 290, 290, 311, 311, 320, 323, 327, 327, 334, 345, 345, 360, 360, 366, 366, 374, 376, 381, 420, 420, 429, 441, 441, 448, 448, 463, 481, 501, 520, 543, 543, 543, 565, 565, 578, 578, 673, 684], "ζ = 1/2": [50, 50, 96, 96, 130, 146, 169, 169, 179, 179, 179, 179, 181, 184, 184, 203, 224, 224, 238, 238, 278, 278, 290, 290, 315, 315, 322, 322, 323, 329, 335, 347, 347, 361, 361, 366, 366, 374, 380, 380, 421, 421, 426, 442, 442, 445, 445, 464, 480, 504, 520, 540, 540, 544, 567, 567, 578, 578, 677, 685]}}, "density_of_states": {"bin_width_cm-1": 40, "percent_of_modes": [0, 1, 4, 7, 11, 5, 8, 11, 11, 9, 7, 6, 6, 4, 5, 2, 1, 2]}, "mean_frequency_cm-1": 338, "mean_frequency_by_element_cm-1": {"Mn": 196, "Nb": 247, "O": 427}, "debye_temperature_of_the_mean_frequency_K": 649, "widest_gap_cm-1": 0, "zero_point_energy_meV_per_atom": 63.0, "vibrational_free_energy_meV_per_atom": {"50 K": 63, "100 K": 62, "200 K": 54, "298 K": 39, "600 K": -45, "1000 K": -213}, "vibrational_entropy_J_per_K_mol_atoms": {"50 K": 0.7, "100 K": 3.6, "200 K": 11.5, "298 K": 18.6, "600 K": 33.9, "1000 K": 46.1}, "isochoric_heat_capacity_J_per_K_mol_atoms": {"50 K": 1.9, "100 K": 7.2, "200 K": 15.6, "298 K": 19.7, "600 K": 23.4, "1000 K": 24.4}, "isochoric_specific_heat_at_298_K_J_per_g_K": 0.438, "mean_on_site_force_constant_N_per_m": {"Mn": 147, "Nb": 391, "O": 186}, "rms_displacement_along_one_axis_at_298_K_Å": {"Mn": 0.075, "Nb": 0.054, "O": 0.072}, "rms_displacement_along_one_axis_at_0_K_Å": {"Mn": 0.043, "Nb": 0.03, "O": 0.053}, "rms_displacement_by_axis_at_298_K_Å": {"Mn": {"c": 0.066, "perpendicular to c": 0.08}, "Nb": {"c": 0.055, "perpendicular to c": 0.054}, "O": {"c": 0.072, "perpendicular to c": 0.073}}}, "ground_state": {"method": "r²SCAN+U", "program": "dft", "energy_above_hull_meV_per_atom": 0, "magnetic_order": "antiferromagnetic", "kind_of_order_is_decided_in_this_method": false}, "notes_on_the_results": {"notes": ["The optical frequencies at Γ are without the shift of the longitudinal modes, which takes none above the highest.", "The zone's boundary is listed only where a wave doubles the cell. The softest mode there has 75% of its kinetic energy on Nb and 19% on O, and moves the atoms mostly perpendicular to c.", "The spectrum has no gap wider than 6 cm⁻¹.", "The forces are those of its calculated antiferromagnetic order at 0 K.", "The remaining notes are on the crystal's structure and ground state.", "The lowest calculated mixture of competing phases rests on the fitted energy of Mn, with which that metal's compounds are usually off by 0.1 eV for each of its atoms, and seldom by over 0.3. Alloys and other metal-rich compounds of Mn are left out in r²SCAN+U, and one of them might lower the mixture.", "The magnetic order is undecided, since the lowest states are too close to rank with confidence.", "The gap depends on the order: in r²SCAN+U and on the same k-points, another state, with a net moment of 5.0 μB per formula unit, has a gap that is 0.11 eV narrower."]}, "run_times": {"this_property": ["r²SCAN+U single point, 64 runs (spin-polarised): from 26 s (40 atoms, 144 k-points) to 6.7 min (80 atoms, 72 k-points) on 16 vCPUs (AMD EPYC), summing to 3.6 h.", "PBEsol+U single point, 2 runs (40 atoms, 36 k-points, spin-polarised): 22 to 29 s each on 4 vCPUs (AMD EPYC).", "PBEsol+U single point (40 atoms, 72 k-points, spin-polarised): 15 s on 16 vCPUs (AMD EPYC).", "PBEsol+U search for the lowest filling of the orbitals (40 atoms, 9 k-points, spin-polarised, light settings): 31 s on 4 vCPUs (AMD EPYC).", "PBEsol+U relaxation (40 atoms, 50 k-points, spin-polarised, 6 steps): 23 s on 16 vCPUs (AMD EPYC).", "PBEsol+U single point with band energies, 3 runs (40 atoms, 72 k-points, spin-polarised): from 18 s (bands at 11 k-points) to 36 s (bands at 51 k-points) on 16 vCPUs (AMD EPYC), summing to 84 s.", "PBEsol+U DFPT permittivity and Born charges with their ground state (40 atoms, 72 k-points, 256-point k-mesh for the field's response in a reduced basis, spin-polarised): 18 min on 32 vCPUs (Intel Xeon).", "phonopy, phonon spectrum and thermal properties from given force constants (20 atoms): 6 s on 4 vCPUs (AMD EPYC).", "phonopy, phonon density of states from given force constants (20 atoms): 4 s on 4 vCPUs (AMD EPYC).", "phonopy, phonon dispersion from given force constants (20 atoms): 2 s on 4 vCPUs (AMD EPYC).", "Together these used 68 vCPU-hours."]}}